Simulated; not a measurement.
{"formula": "NiMn3Am4O12", "space_group": "P-1", "property": "electric field gradients and quadrupole couplings", "method": {"name": "r²SCAN+U (U = 2.4 eV on Ni and 1.7 eV on Mn)", "program": "our DFT code", "known_error": "In our tests on 74 crystals, none a known magnet or with a U, 83 quadrupole couplings lay typically 10% from the measured ones, but small ones can be far off, and in four salts with nearly degenerate d orbitals Fe's Mössbauer splittings were mostly 1.6 to 3 times too large."}, "notes": ["The gradients are for atoms at rest. Vzz is the tensor's principal value of largest size. A coupling is the size of eQVzz/h, for the isotope's tabulated quadrupole moment Q (Stone, IAEA, INDC(NDS)-0833, 2021). A site's number counts its element's sites in the structure's order.", "Spin–orbit coupling is left out, which can move the gradients at and beside Am. In our tests it moved some heavy elements' by next to nothing, and Bi's in Bi₂Se₃ by over half.", "The gradient at Ni is less sure than the known error says. In our repeats of gradients over 0.3 × 10²¹ V/m² that passed our other checks, our DFT code's and VASP's sizes differed by over a quarter at 17 of 48 sites of Ni and 12 of 44 of Ir, against 4% of all others.", "The gradients are those of the magnetic state, whose order, uneven filling of the orbitals or slight distortion can give a site a gradient or an asymmetry that the structure's symmetry forbids. Where it makes a site's atoms differ, the largest is given. An NQR line leaves out the hyperfine field of that order, which would split it.", "The remaining notes are on the crystal's structure and ground state.", "Nearly all the compounds of Am from which the hull is built are copies of like elements' compounds, so a missing competing phase is likelier than usual.", "A partly filled 5f shell has several states in r²SCAN, and a calculation can end in one that is up to 0.1 eV per atom above the lowest, with another gap and another ranking of the magnetic orders. In our tests against measurement, r²SCAN bound trivalent americium too weakly, by about 0.8 eV for each Am atom, and tetravalent by 0.4. So it can make americium divalent where it really isn't.", "The ground state's moments on americium are the spins alone, without the orbital moments that spin–orbit coupling brings. In trivalent americium, the usual kind, the orbital moment cancels the spin, so americium may really have no moment.", "r²SCAN puts the filled 5f levels of americium too high and the empty ones too low, which can close a gap, and then makes its magnetic order unreliable.", "r²SCAN+U can choose the wrong magnetic order, or give one to a crystal that really has none."], "caution": "Some of these results are doubtful; see the notes after them.", "values": {"sites": {"Ni": {"Vzz_1e21_V_per_m2": 2.29, "asymmetry": 0.71, "isotope": "61Ni", "quadrupole_coupling_size_MHz": 8.98, "highest_NQR_line_MHz": 4.85}, "Mn1": {"Vzz_1e21_V_per_m2": -2.69, "asymmetry": 0.2, "Vzz_axis": "towards a neighbouring O", "isotope": "55Mn", "quadrupole_coupling_size_MHz": 21.5, "highest_NQR_line_MHz": 6.4}, "Mn2": {"Vzz_1e21_V_per_m2": -1.88, "asymmetry": 0.43, "Vzz_axis": "towards a neighbouring O", "isotope": "55Mn", "quadrupole_coupling_size_MHz": 15.0, "highest_NQR_line_MHz": 4.35}, "Mn3": {"Vzz_1e21_V_per_m2": -1.76, "asymmetry": 0.94, "Vzz_axis": "towards a neighbouring O", "isotope": "55Mn", "quadrupole_coupling_size_MHz": 14.0, "highest_NQR_line_MHz": 3.75}, "Am1": {"Vzz_1e21_V_per_m2": null}, "Am2": {"Vzz_1e21_V_per_m2": null}, "O1": {"Vzz_1e21_V_per_m2": 5.42, "asymmetry": 0.06, "isotope": "17O", "quadrupole_coupling_size_MHz": 3.35, "highest_NQR_line_MHz": 1.0}, "O2": {"Vzz_1e21_V_per_m2": 6.47, "asymmetry": 0.32, "isotope": "17O", "quadrupole_coupling_size_MHz": 4.0, "highest_NQR_line_MHz": 1.18}, "O3": {"Vzz_1e21_V_per_m2": 5.13, "asymmetry": 0.43, "isotope": "17O", "quadrupole_coupling_size_MHz": 3.18, "highest_NQR_line_MHz": 0.922}, "O4": {"Vzz_1e21_V_per_m2": 5.21, "asymmetry": 0.28, "isotope": "17O", "quadrupole_coupling_size_MHz": 3.22, "highest_NQR_line_MHz": 0.952}, "O5": {"Vzz_1e21_V_per_m2": 6.7, "asymmetry": 0.33, "isotope": "17O", "quadrupole_coupling_size_MHz": 4.15, "highest_NQR_line_MHz": 1.22}, "O6": {"Vzz_1e21_V_per_m2": 6.54, "asymmetry": 0.1, "isotope": "17O", "quadrupole_coupling_size_MHz": 4.05, "highest_NQR_line_MHz": 1.21}}}, "structure": {"cell": {"a": 5.387, "b": 5.542, "c": 7.739, "alpha": 89.9, "beta": 90.42, "gamma": 90.7}, "sites": [["Ni", "1a", 0, 0, 0], ["Mn", "1b", 0, 0, 0.5], ["Mn", "1e", 0.5, 0.5, 0], ["Mn", "1h", 0.5, 0.5, 0.5], ["Am", "2i", 0.0058, 0.4513, 0.2468], ["Am", "2i", 0.4966, 0.9556, 0.2482], ["O", "2i", 0.0716, 0.9832, 0.7437], ["O", "2i", 0.205, 0.6865, 0.0336], ["O", "2i", 0.2054, 0.6789, 0.4628], ["O", "2i", 0.3046, 0.1872, 0.4647], ["O", "2i", 0.315, 0.2051, 0.0363], ["O", "2i", 0.4247, 0.4812, 0.7584]], "relaxed_in": "r²SCAN+U (U = 2.4 eV on Ni and 1.7 eV on Mn)", "starting_structure": "a guess, made by putting other elements into another crystal's structure, with its cell estimated from like compounds, by learned potentials and a fit to DFT's volumes"}, "ground_state": {"method": "r²SCAN+U", "program": "our DFT code", "energy_above_hull_meV_per_atom": 34, "magnetic_order": "ferrimagnetic", "kind_of_order_is_decided_in_this_method": false}, "notes_on_the_results": {"notes": ["In 10²¹ V/m², Vzz comes out as −27.3 (asymmetry 0.99) at Am1 and −27.1 (asymmetry 0.92) at Am2. That isn't given as a value, since the f shell may be partly filled, and this calculation can't be relied on for which of its orbitals are filled.", "By Löwdin's projections, Mn1's d orbitals hold 5.06 electrons, and dxy + dx²−y² − (dxz + dyz)/2 − dz² is −0.33, with z along the axis of Vzz; Mn2's d orbitals hold 5.01 electrons, and dxy + dx²−y² − (dxz + dyz)/2 − dz² is −0.06, with z along the axis of Vzz; Mn3's d orbitals hold 5.07 electrons, and dxy + dx²−y² − (dxz + dyz)/2 − dz² is −0.20, with z along the axis of Vzz. These counts move charge from anions to cations, so they compare only between sites with like neighbours, and to about 0.03 electron. A positive imbalance makes Vzz more positive, but uneven p orbitals, which aren't counted, often outweigh it.", "At Ni, O1, O2, O3, O4, O5 and O6, a coarser mesh of k-points may change the gradient by up to a quarter, or by 0.04 × 10²¹ V/m² where it is small.", "Where the asymmetry is near 1, Vzz's sign and axis say little.", "The remaining notes are on the crystal's structure and ground state.", "The lowest calculated mixture of competing phases rests on the fitted energy of Ni, with which that metal's compounds are usually off by 0.1 eV for each of its atoms, and seldom by over 0.3. Alloys and other metal-rich compounds of Ni are left out in r²SCAN+U, and one of them might lower the mixture.", "The electrons with a U may settle in several states, and this is the lowest that a search found in this cell.", "The crystal comes out as a metal with its U, which suits insulators: a U favours moments, and an order of charges or orbitals that would open a gap can be missed.", "Spin–orbit coupling takes the ground state's density of states at the Fermi level from 0.02 to 0.31 per eV per atom."]}, "run_times": {"this_property": ["Our DFT code, r²SCAN+U single point with electric field gradients, 2 runs (20 atoms, spin-polarised): 4.0 min (392 k-points) and 9.6 min (840 k-points) on 16 vCPUs (Intel Xeon).", "Our DFT code, r²SCAN+U single point (20 atoms, 392 k-points, spin-polarised): 4.5 min on 16 vCPUs (Intel Xeon).", "Together these used 4.8 vCPU-hours."]}}